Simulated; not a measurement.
{"formula": "MgPtF6", "space_group": "R-3", "property": "Seebeck coefficient against doping and temperature", "of": {"carriers": "electrons"}, "method": {"name": "Boltzmann equation at a constant relaxation time, on HSE06's bands with spin–orbit coupling, as our own script fitted them to its levels and r²SCAN's", "program": "The DFT code and BoltzTraP2 26.3.1", "known_error": "In our only tests with gaps over 1 eV in r²SCAN, on three oxides and TiCoSb, whose gaps reach 2.2 eV, it fell short of all 14 measured coefficients, typically by a third."}, "notes": ["BoltzTraP2 interpolated the bands from 98 k-points that symmetry leaves distinct, and misses further points near the edges by about 1 meV.", "Each mass is that of one parabolic band with as many electrons and the same conductivity or Seebeck coefficient.", "The values without an axis are for grains of all orientations side by side.", "While one sign of carrier conducts, the coefficient depends on how the relaxation time changes with energy, and not on its length. The second set of values has scattering in proportion to the density of states, which in doped crystals missed measurements by more, nearly always falling short, and sometimes had the wrong sign.", "Doping only moves the Fermi level in the static crystal's bands, which is crude at 10²¹ per cm³. Phonon drag and polarons are left out, and whether the crystal can be so doped or so heated isn't calculated.", "The remaining notes are on the crystal's structure and ground state.", "In our tests on compounds of Rh, Ir, Pd, Pt or Au with oxygen or a halogen, the gap in r²SCAN was typically 30 to 50% narrower than HSE06's, which may itself be too wide.", "With spin–orbit coupling a gap in r²SCAN is usually too narrow, so it needn't be nearer the real one than the gap without."], "caution": "Some of these results are doubtful; see the notes after them.", "values": {"net_doping_per_cm3": [1e+18, 1e+19, 1e+20, 1e+21], "seebeck_coefficient_microvolt_per_K": {"300 K": [-762, -564, -366, -176], "600 K": [-826, -628, -429, -232], "900 K": [-854, -655, -457, -258]}, "seebeck_coefficient_with_scattering_by_density_of_states_microvolt_per_K": {"300 K": [-704, -506, -309, -124], "600 K": [-786, -588, -389, -194], "900 K": [-825, -626, -428, -230]}, "seebeck_coefficient_by_axis_microvolt_per_K": {"a": {"300 K": [-767, -569, -372, -182], "600 K": [-830, -631, -433, -235], "900 K": [-854, -656, -457, -258]}, "c": {"300 K": [-756, -558, -361, -170], "600 K": [-822, -624, -425, -228], "900 K": [-854, -655, -457, -258]}}, "conductivity_over_relaxation_time_1e18_per_ohm_m_s": {"300 K": [0.0061, 0.061, 0.61, 5.6], "600 K": [0.004, 0.04, 0.4, 3.7], "900 K": [0.0028, 0.028, 0.28, 2.6]}, "conductivity_over_relaxation_time_by_axis_1e18_per_ohm_m_s": {"a": {"300 K": [0.0045, 0.045, 0.45, 4.2], "600 K": [0.0031, 0.031, 0.3, 2.9], "900 K": [0.0021, 0.021, 0.21, 2.0]}, "c": {"300 K": [0.0094, 0.094, 0.93, 8.4], "600 K": [0.0059, 0.059, 0.59, 5.5], "900 K": [0.0041, 0.041, 0.4, 3.8]}}, "fermi_level_above_the_conduction_band_bottom_eV": {"300 K": [-0.17, -0.11, -0.05, 0.02], "600 K": [-0.4, -0.28, -0.16, -0.04], "900 K": [-0.65, -0.47, -0.29, -0.11]}, "conductivity_mass_in_electron_masses": {"300 K": [4.6, 4.6, 4.6, 5.0], "600 K": [7.0, 7.0, 7.1, 7.5], "900 K": [10, 10, 10, 11]}, "seebeck_mass_in_electron_masses": {"300 K": [8.0, 8.0, 8.0, 7.8], "600 K": [6.6, 6.6, 6.5, 6.3], "900 K": [5.4, 5.4, 5.4, 5.2]}, "highest_power_factor_over_relaxation_time_1e10_W_per_m_K2_s": {"300 K": 17, "600 K": 20, "900 K": 17}, "doping_at_that_power_factor_per_cm3": {"300 K": 1e+21, "600 K": 1e+21, "900 K": 1e+21}, "seebeck_coefficient_at_that_power_factor_microvolt_per_K": {"300 K": -176, "600 K": -232, "900 K": -258}, "gap_of_these_bands_eV": 4.6}, "structure": {"cell": {"a": 4.985, "c": 13.666}, "sites": [["Mg", "3a", 0, 0, 0], ["Pt", "3b", 0, 0, 0.5], ["F", "18f", 0.0056, 0.3627, 0.2494]], "relaxed_in": "r²SCAN", "starting_structure": "a calculated one, made by putting other elements into a structure from the Materials Project or the Crystallography Open Database and relaxing it with the learned potential PET-OMat"}, "ground_state": {"method": "r²SCAN", "program": "dft", "energy_above_hull_meV_per_atom": 0, "magnetic_order": "none"}, "notes_on_the_results": {"notes": ["The bands are r²SCAN's, corrected by a fit to HSE06's own levels at 53 k-points. Near the edges the fit misses a point that is left out of it by about 1 meV, on average.", "The bands have a gap of 4.60 eV, against a gap of 2.90 eV in r²SCAN with spin–orbit coupling.", "Within 0.3 eV of their bottom, the conduction bands have minima at the zone-boundary point k = (0, 0.5, 1) (3 valleys) and at the zone-boundary point k = (0, 0, 1.5) (one valley, 0.23 eV higher). Here k is in the reciprocal axes of the conventional cell. Valleys with a barrier of under 15 meV between them count as one.", "The highest power factor is sought among the dopings of 10¹⁷ to 10²¹ per cm³ that give the coefficient the carriers' own sign, and leave the Fermi level within 0.5 eV of the gap. At 300, 600 and 900 K it is still rising at one of those limits."]}, "run_times": {"this_property": ["r²SCAN+SOC single point with band energies, 2 runs (8 atoms, 98 k-points): 8 s (bands at 74 k-points) and 8 s (bands at 49 k-points) on 16 vCPUs (AMD EPYC).", "r²SCAN+SOC single point with band energies, 2 runs (8 atoms, 98 k-points): 11 s (bands at 14 k-points) and 13 s (bands at 15 k-points) on 4 vCPUs (AMD EPYC).", "Gaussian-process model of a hybrid's correction to the bands, 3 runs: 1 s each on 4 vCPUs (AMD EPYC), summing to 3 s.", "HSE06+SOC single point with band energies, 2 runs (8 atoms, 4×4×4 k-mesh, light settings): 45 s (bands at 17 k-points) and 55 s (bands at 22 k-points) on 16 vCPUs (AMD EPYC).", "BoltzTraP2, band interpolation and Boltzmann transport (8 atoms, 5 bands, 98 irreducible k-points): 6 s on 4 vCPUs (AMD EPYC).", "BoltzTraP2, band interpolation and search for valleys (8 atoms, 5 bands, 98 irreducible k-points): 3 s on 4 vCPUs (AMD EPYC).", "Together these used 33 vCPU-minutes."]}}